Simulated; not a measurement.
{"formula": "Ca4SnS5", "space_group": "I4/mmm", "property": "lattice thermal conductivity", "of": {"temperature_K": 300}, "method": {"name": "harmonic phonons by finite displacements in r²SCAN", "program": "Our DFT code for the forces and phonopy 4.13 for the interpolation, with our own scripts for the force constants and sums", "known_error": "In our tests of r²SCAN, 11 of 136 crystals with a measured structure had an imaginary mode, and in 7 crystals whose lowest mode was at 20i to 73i cm⁻¹, VASP's lay within 9 cm⁻¹ of it."}, "notes": ["Wavevectors q are in the reciprocal axes of the conventional cell.", "The values leave out spin–orbit coupling."], "caution": "Some of these results are doubtful; see the notes after them.", "values": {"conductivity_W_per_m_K": null}, "structure": {"cell": {"a": 4.046, "c": 28.675}, "sites": [["Ca", "4e", 0, 0, 0.2008], ["Ca", "4e", 0, 0, 0.3995], ["Sn", "2a", 0, 0, 0], ["S", "2b", 0, 0, 0.5], ["S", "4e", 0, 0, 0.1016], ["S", "4e", 0, 0, 0.2998]], "relaxed_in": "r²SCAN", "starting_structure": "a calculated one, made by putting other elements into a structure from the Materials Project or the Crystallography Open Database and relaxing it with the learned potential PET-OMat"}, "ground_state": {"method": "r²SCAN", "program": "our DFT code", "energy_above_hull_meV_per_atom": 28, "magnetic_order": "none"}, "notes_on_the_results": {"notes": ["No conductivity was calculated, since the Boltzmann equation needs every phonon to be real.", "There are imaginary modes at 3 of the 4 wavevectors that were calculated. The lowest calculated mode is 96i cm⁻¹ at q = (1/2, 1/2, 0). It has 83% of its kinetic energy on S and 17% on Sn, and moves the atoms mostly perpendicular to c. S moves furthest. So the crystal would distort at 0 K, unless zero-point motion prevents it. Heat can make such a structure stable, which harmonic phonons can't show.", "The remaining notes are on the crystal's structure and ground state.", "At its size, the gap in r²SCAN is typically 20 to 40% too narrow, by our tests, and can be under half the real one."]}, "run_times": {"this_property": ["Our DFT code, r²SCAN single point (10 atoms, 200 k-points): 14 s on 4 vCPUs (AMD EPYC).", "Our DFT code, r²SCAN single point, 35 runs: from 9 s (10 atoms, 200 k-points) to 26 s (20 atoms, 100 k-points) on 16 vCPUs (AMD EPYC), summing to 10 min.", "Our DFT code, r²SCAN DFPT permittivity and Born charges with their ground state (10 atoms, 243 k-points, 576-point k-mesh for the density and further k-points of its own for the field's response): 50 s on 16 vCPUs (AMD EPYC).", "phonopy, phonon spectrum and thermal properties from given force constants (10 atoms): 2 s on 4 vCPUs (AMD EPYC).", "phonopy, phonon density of states from given force constants (10 atoms): 2 s on 4 vCPUs (AMD EPYC).", "Together these used 3.0 vCPU-hours."]}}